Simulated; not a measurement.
{"formula": "NaEuGeO4", "space_group": "Pnma", "property": "dielectric response", "method": {"name": "r²SCAN finite displacements for the vibrations and the Born charges, by forces and Berry phases, and HSE06 perturbation theory for the electronic permittivity, at 0 K, in its magnetic order", "program": "dft", "known_error": "In our tests of this method on magnetic insulators in which HSE06 gave a value, most of them with a U, the electronic permittivity was typically 5% from the measured one (12 crystals, whose mean errors reached 10%), and the static one typically 7% (15, many measured at room temperature, whose mean errors reached 21%)."}, "notes": ["Perturbation theory here doesn't take r²SCAN with spin, so the electronic permittivity is HSE06's, on the same structure. In our tests HSE06's electronic permittivity was 5% below the measured one in MnO, but 20 and 51% above it in two compounds of Eu.", "The indices and the reflectance, at normal incidence, hold well below the gap and above the vibrations, and the polarisability is by Clausius and Mossotti's relation. A single permittivity is a mean over directions, and the single index and the reflectance follow from the mean electronic permittivity. The principal indices are listed lowest first, and the birefringence is their spread.", "Tensors have x along a and y in the plane of a and b, and a Born tensor is that of the atom at its site's listed position, with a row for each direction of the field. An element's sites are numbered in the structure's order.", "The listed frequencies are harmonic, at Γ and transverse, with each degenerate set given once. Stability away from Γ wasn't calculated.", "The remaining notes are on the crystal's structure and ground state.", "r²SCAN puts Eu's filled 4f levels too high, which narrows the gap of a compound of divalent Eu or closes it, and its volume can be 5% too small. It also binds trivalent Eu too weakly, by about 0.6 eV for each Eu atom beyond its usual error, in our test against measurement.", "Beside the open 4f shell of trivalent Ce, Eu or Yb, the gap in r²SCAN usually opens at the 4f levels, and was 4 to 8 times too narrow in our tests on five oxides.", "r²SCAN can choose the wrong magnetic order, or give one to a crystal that really has none."], "caution": "Some of these results are doubtful; see the notes after them.", "values": {"static_permittivity": 9.21, "electronic_permittivity": 3.06, "ionic_permittivity": 6.15, "refractive_index": 1.75, "principal_refractive_indices": [1.726, 1.743, 1.782], "birefringence": 0.057, "reflectance_below_the_gap": 0.074, "electronic_polarisability_Å3_per_formula_unit": 9.76, "static_permittivity_tensor": [[9.19, 0, 0], [0, 10.8, 0], [0, 0, 7.69]], "electronic_permittivity_tensor": [[3.18, 0, 0], [0, 3.04, 0], [0, 0, 2.98]], "born_charges_e": [{"site": "Na", "mean": 1.07, "tensor": [[1.06, -0.12, -0.07], [-0.08, 0.98, -0.03], [-0.02, -0.1, 1.17]]}, {"site": "Eu", "mean": 3.86, "tensor": [[4.08, 0, -0.13], [0, 4.16, 0], [0.02, 0, 3.35]]}, {"site": "Ge", "mean": 3.35, "tensor": [[3.59, 0, -0.54], [0, 3.32, 0], [0.37, 0, 3.14]]}, {"site": "O1", "mean": -2.0, "tensor": [[-3.31, 0, 0.04], [0, -1.26, 0], [0.15, 0, -1.43]]}, {"site": "O2", "mean": -1.92, "tensor": [[-1.9, 0, 0.63], [0, -1.32, 0], [0.59, 0, -2.54]]}, {"site": "O3", "mean": -2.18, "tensor": [[-1.76, 0.27, 0.36], [0.42, -2.94, 0.31], [0.46, 0.22, -1.85]]}], "infrared_active_frequencies_cm-1": [108, 119, 119, 125, 144, 145, 170, 172, 186, 188, 201, 224, 225, 233, 246, 264, 270, 278, 285, 290, 311, 349, 356, 385, 405, 413, 432, 467, 626, 715, 715, 747, 755, 760, 808], "permittivity_that_each_adds": [0.01, 0.36, 0.0, 0.01, 0.31, 0.64, 0.01, 0.32, 0.0, 0.01, 0.0, 0.32, 0.39, 0.05, 0.17, 0.11, 0.2, 0.15, 0.09, 0.32, 0.43, 0.5, 0.42, 0.16, 0.01, 0.0, 0.32, 0.1, 0.32, 0.2, 0.08, 0.04, 0.06, 0.01, 0.01], "other_optical_frequencies_cm-1": [64, 68, 80, 103, 104, 110, 121, 125, 136, 151, 151, 164, 165, 170, 177, 194, 200, 203, 214, 241, 249, 249, 267, 272, 274, 307, 316, 332, 334, 351, 360, 391, 396, 408, 431, 436, 492, 626, 644, 644, 680, 688, 740, 758, 764, 769], "highest_polar_longitudinal_frequency_cm-1": 831}, "structure": {"cell": {"a": 11.533, "b": 6.612, "c": 5.262}, "sites": [["Na", "4a", 0, 0, 0], ["Eu", "4c", 0.2222, 0.25, 0.4916], ["Ge", "4c", 0.4064, 0.25, 0.9383], ["O", "4c", 0.0475, 0.25, 0.6837], ["O", "4c", 0.3953, 0.25, 0.2671], ["O", "8d", 0.1677, 0.5454, 0.2889]], "relaxed_in": "r²SCAN", "starting_structure": "a calculated one from the Materials Project"}, "ground_state": {"method": "r²SCAN", "program": "dft", "energy_above_hull_meV_per_atom": 0, "magnetic_order": "ferromagnetic"}, "notes_on_the_results": {"notes": ["Of the 6.15 that the ions add to the mean permittivity, 0.64 comes from the vibration at 145 cm⁻¹ (kinetic energy 38% Na, 22% Ge, 20% O and 19% Eu) and 0.50 from that at 349 cm⁻¹ (97% O). The lowest vibration that adds 0.1 or more is at 119 cm⁻¹ (58% Na, 26% Eu and 14% O), and adds 0.36. The polar vibrations' mean frequency, weighted by what each adds and taken over inverse squares, is 218 cm⁻¹.", "The lowest optical vibration's kinetic energy is 74% Eu, 15% Ge and 11% O, and the highest one's 82% O and 17% Ge.", "Where the gap without exact exchange is narrow or closed, as it is here, HSE06's electronic permittivity can be far off.", "The structure's symmetry forbids piezoelectricity.", "For comparison, the crystal was relaxed again and calculated wholly in PBEsol, with a U of 8.8 eV on Eu. Its volume there is 0.1% larger. Its gap on the k-mesh is then 3.02 eV. That gives a mean electronic permittivity of 3.40 and a static one of 9.52, with the lowest vibration at 59 cm⁻¹. That relaxation, and any run in PBEsol with phonons or Berry phases, count in this record's times, but not in its values.", "The remaining notes are on the crystal's structure and ground state.", "Its Eu has a moment of about 6 μB, which marks it as trivalent, or nearly so. The real trivalent ion has no moment in its ground state, since its orbital moment, which is left out here, cancels its spin. r²SCAN also puts its one empty majority-spin 4f level at or just above the Fermi level, which closes any real gap or makes it far too narrow."]}, "run_times": {"this_property": ["r²SCAN finite-difference Γ-point phonons with their ground state (28 atoms, 108 k-points, spin-polarised): 18 min on 16 vCPUs (AMD EPYC).", "r²SCAN single point with Berry-phase polarisation, 26 runs (28 atoms, 168 k-points, spin-polarised): 21 s to 8.3 min each on 16 vCPUs, summing to 43 min.", "HSE06 single point (28 atoms, 24 k-points, spin-polarised): 66 s on 16 vCPUs (AMD EPYC).", "HSE06 DFPT permittivity and Born charges with their ground state (28 atoms, 24 k-points, further k-points of its own for the field's response, spin-polarised): 15 min on 32 vCPUs (Intel Xeon).", "PBEsol+U single point, 2 runs (28 atoms, 24 k-points, spin-polarised): 26 to 37 s each on 4 vCPUs (Intel Xeon).", "PBEsol+U single point (28 atoms, 108 k-points, spin-polarised): 90 s on 16 vCPUs (Intel Xeon).", "PBEsol+U search for the lowest filling of the orbitals (28 atoms, 8 k-points, spin-polarised, light settings): 3.6 min on 4 vCPUs (Intel Xeon).", "PBEsol+U relaxation (28 atoms, 24 k-points, spin-polarised, 6 steps): 22 s on 16 vCPUs (AMD EPYC).", "PBEsol+U single point with band energies, 3 runs (28 atoms, 108 k-points, spin-polarised): from 23 s (bands at 35 k-points) to 30 s (bands at 14 k-points) on 16 vCPUs (AMD EPYC), summing to 80 s.", "PBEsol+U DFPT Γ-point phonons, permittivity and Born charges with their ground state (28 atoms, 24 k-points, 192-point k-mesh for the field's response in a reduced basis, spin-polarised): 21 min on 16 vCPUs (AMD EPYC).", "Together these used 31 vCPU-hours."]}}